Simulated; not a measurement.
{"subject": "A step of wet etching: the Si–N bond of Si(OH)₃–NHSiH₃, attacked in water by H₃PO₄, with 3 further water molecules", "context": "The cluster is a free molecule that stands for one site of silicon nitride, with no lattice to hold it. The etchant is met in hot phosphoric acid. Clusters and etchants are crossed systematically, so this needn't be a workable etch, and one step's rate isn't a film's etch rate.", "cluster_smiles": "O[Si:1](O)(O)[NH:2][SiH3]", "etchant_smiles": "[OH:3]P(O)(O)=O", "numbered_atoms": "1 is the centre, 2 leaves it, and 3 or an atom like it attacks. Protons on N, O, S and halogens are free to move, so the names are of the starting forms.", "total_charge": 0, "method": {"search": "A learned potential (OrbMol-v2), with a correction for the solvent that we fitted to DFT, searched at random for the complexes, intermediates and saddles, with protons passing directly or by way of the other molecules. It kept only paths on which the named etchant breaks the named bond, though a water may bind the centre too, and which leave the cluster's other bonds whole. So an attack by another of the molecules, on another bond or on a capping group may be faster. Most of that search ran on a quicker network that we taught to copy the potential, which then refined the lowest. All structures are closed shells, so no path by way of radicals, or of the solid's own electrons and holes, was searched.", "structures_and_vibrations": "B3LYP-D4 in PySCF, in a C-PCM continuum of water with SMD's radii (but at least 2 Å for metals), then converged the lowest candidates, followed each saddle downhill to both its ends by relaxations in short steps, and gave the vibrations, by differences of its forces. Its basis is def2-SVP on H to F, and def2-TZVP on heavier atoms without the main groups' f functions, with diffuse functions on N, chalcogens and halogens. Every structure, vibration and energy here is from DFT or beyond. ", "energies": "Final energies are single points by PySCF, in the def2-TZVPD basis with density fitting, in SMD's continuum of water at 25 °C, with SMD18's radii for Br and I and at least 2 Å for each metal. Elements past Kr have def2's scalar-relativistic core potentials, and there is no other relativity, no spin–orbit coupling and no counterpoise correction. The second continuum is C-PCM, with 1.2 times the van der Waals radii (1.32 Å for H, and at least 2.4 Å for metals) and no surface tensions. The values in a vacuum are on the same structures. There most ions with two or more negative charges don't bind their last electrons, which only the basis holds in. CCSD(T) is a composite estimate of its basis limit in a vacuum, with ωB97M-V's solvation energy added: Hartree–Fock in quadruple zeta, MP2's correlation extrapolated from triple and quadruple zeta (both by PySCF), and Psi4's DLPNO-CCSD(T) less its local MP2 in triple zeta, with its normal cut-offs, but for a tight one on pairs and looser ones on triples. The bases are jun-cc-pV(n+d)Z for H, B to F and Al to Cl, cc-pwCVnZ for the d block, and aug-cc-pwCVnZ less its highest diffuse shell for the heavier p block, with core potentials from Cu on. The d block's outer cores and the heavier p block's d shells are correlated, and other cores are frozen. On 14 small reactions of ours, the local approximation was 0.014 eV (0.6% of their mean size) from canonical CCSD(T) on average, and at most 0.04 eV (3%), and bound every complex a little too weakly.", "charges_and_bond_orders": "Charges, Wiberg's bond orders (both in intrinsic atomic orbitals) and frontier levels are ωB97M-V's in SMD. Atoms are numbered by their lines in that point's own structure, and angles are in degrees.", "free_energies": "A free energy adds to each method's energy the zero-point and thermal terms of a rigid rotor and harmonic oscillator, with Grimme's free-rotor entropy for soft modes, at 1 mol/L. Each state is the lowest arrangement that was found for it, with no symmetry number or entropy of conformers, so values are for one bond. Changes of conformer and of hydrogen bonds, the moves of protons away from an intermediate's centre or within the reactants' and products' complexes, and a metal's uptake of water are all taken to be fast.", "barriers_and_rates": "The barrier is the largest rise in free energy along the path, from the separate reactants, their complex, or any intermediate that is reached before that rise's top. B3LYP-D4, with estimated thermal terms, judges which minima off the path are so reached. But where such a minimum seemed deep enough to raise the barrier, and its way in lay within about 30 kJ/mol of that top, ωB97M-V at 25 °C settles it for all methods. Every method's barrier is along the path that is lowest by ωB97M-V, which needn't be its own lowest. Rates are Eyring's, with no tunnelling or recrossing. The continuum is that of pure water at 25 °C at every temperature, which is a rough stand-in for a hot or concentrated bath, and its own entropy is counted in the energy. Bringing molecules together costs a gas's entropy here, so a barrier from the separate reactants probably grows too fast with temperature, by roughly 15 kJ/mol in 100 K, and these rates give no reliable activation energy."}, "known_errors": "These calculations missed their check against measurements, in every method. On 31 measured rates of molecules in water, ωB97M-V's barriers are 13 kJ/mol (17%) off on average, which is over a hundredfold in rate. It orders 49 of 53 clearly different pairs of molecules' rates rightly, but its differences are about as far off as the measured ones are large. Against 19 etch rates of Si, Ge and their compounds, each taken as one site's barrier, it's 27 kJ/mol (30%) off, and orders only 16 of 21 clear pairs rightly, so it doesn't predict selectivities. Its 22 activation energies are 30 kJ/mol (51%) too low on average. No molecule tested an oxidation, fluoride's attack on Si, or any bond of Si or Ge but Si–O, and nothing tested HfO₂, ZrO₂, a low-k film or any III–V compound but AlN. For Si–N bonds, ωB97M-V's barriers are 38 kJ/mol (40%) too low on average against six etch rates of silicon nitride, and they wrongly make it faster than silica in dilute HF. In our own tests, three new searches in place of the one, with an earlier and less thorough way of following them up, moved 102 barriers by 4 kJ/mol (6%) on average, 13 of them by over 10, and by at most 26. Converging and vibrating the structures again in a triple-zeta basis on every atom moved 21 smaller cases' barriers by 1.2 kJ/mol (1.4%) on average, and by at most 4. The forces leave out the grid's response. Adding it, on a finer grid, moved 34 structures' free energies by 0.3 kJ/mol on average (0.4% of a typical barrier), and by at most 3.", "separate_reactants": {"about": "The zero of every level is the cluster alone at 1 mol/L, and the etchant together with its waters at 1 mol/L, each in the continuum.", "cluster": {"centre": "Si2", "centre's_charge": 1.91, "centre's_neighbours": [{"atoms": "Si2–N5", "group": "NH(Si), which leaves", "length_ang": 1.702, "bond_order": 0.78, "charge": -1.22, "hydrogen_bonds_accepted": 0}, {"atoms": "Si2–O1", "group": "OH", "length_ang": 1.643, "bond_order": 0.74, "charge": -0.91, "hydrogen_bonds_accepted": 0, "angle_from_the_leaving_atom": 114}, {"atoms": "Si2–O3", "group": "OH", "length_ang": 1.643, "bond_order": 0.74, "charge": -0.91, "hydrogen_bonds_accepted": 0, "angle_from_the_leaving_atom": 103}, {"atoms": "Si2–O4", "group": "OH", "length_ang": 1.643, "bond_order": 0.74, "charge": -0.91, "hydrogen_bonds_accepted": 0, "angle_from_the_leaving_atom": 115}], "highest_filled_eV": -9.897, "lowest_empty_eV": 0.642}, "etchant_with_its_waters": {"molecules": "H₃PO₄ + 3 H₂O", "highest_filled_eV": -11.023, "imaginary_modes_counted_as_real_per_cm": ["14i"]}}, "mechanism": "associative: the centre takes a new group, and the bond breaks afterwards", "lowest_path_found": [{"point": "the reactants' complex", "molecules": "Si₂H₈NO₃⁺ + H₂PO₄⁻ + 3 H₂O", "free_energy_at_25_C_kJ_per_mol": {"ωB97M-V": 27.4, "PBE0-D3(BJ)": 17.3, "r²SCAN-D4": 16.0, "LC-ωPBE-D3(BJ)": 26.3, "CCSD(T)": 33.4, "ωB97M-V in C-PCM": 23.8}, "energy_without_thermal_terms_by_ωB97M-V_kJ_per_mol": -51.4, "centre": "Si2", "centre's_charge": 1.93, "centre's_neighbours": [{"atoms": "Si2–N5", "group": "NH₂(Si), which leaves", "length_ang": 1.823, "bond_order": 0.56, "charge": -0.99, "hydrogen_bonds_accepted": 0}, {"atoms": "Si2–O1", "group": "OH", "length_ang": 1.619, "bond_order": 0.79, "charge": -0.89, "hydrogen_bonds_accepted": 0, "angle_from_the_leaving_atom": 103}, {"atoms": "Si2–O3", "group": "OH", "length_ang": 1.617, "bond_order": 0.8, "charge": -0.93, "hydrogen_bonds_accepted": 0, "angle_from_the_leaving_atom": 107}, {"atoms": "Si2–O4", "group": "OH", "length_ang": 1.616, "bond_order": 0.81, "charge": -0.93, "hydrogen_bonds_accepted": 0, "angle_from_the_leaving_atom": 107}]}, {"point": "saddle 1", "what": "Between the two ends of its descents, Si2–O7 forms.", "unstable_mode_per_cm": "50i", "that_mode_mostly_changes": ["Si2–O7"], "free_energy_at_25_C_kJ_per_mol": {"ωB97M-V": 42.7, "PBE0-D3(BJ)": 39.0, "r²SCAN-D4": 34.1, "LC-ωPBE-D3(BJ)": 43.8, "CCSD(T)": 49.6, "ωB97M-V in C-PCM": 39.8}, "energy_without_thermal_terms_by_ωB97M-V_kJ_per_mol": -36.5, "centre": "Si2", "centre's_charge": 1.9, "centre's_neighbours": [{"atoms": "Si2–N5", "group": "NH₂(Si), which leaves", "length_ang": 1.84, "bond_order": 0.55, "charge": -0.94, "hydrogen_bonds_accepted": 0}, {"atoms": "Si2–O1", "group": "OH", "length_ang": 1.613, "bond_order": 0.82, "charge": -0.93, "hydrogen_bonds_accepted": 0, "angle_from_the_leaving_atom": 101}, {"atoms": "Si2–O3", "group": "OH", "length_ang": 1.629, "bond_order": 0.77, "charge": -0.92, "hydrogen_bonds_accepted": 0, "angle_from_the_leaving_atom": 101}, {"atoms": "Si2–O4", "group": "OH", "length_ang": 1.612, "bond_order": 0.8, "charge": -0.92, "hydrogen_bonds_accepted": 0, "angle_from_the_leaving_atom": 99}, {"atoms": "Si2–O7", "group": "O(P)", "length_ang": 2.851, "bond_order": 0.07, "charge": -1.04, "hydrogen_bonds_accepted": 2, "angle_from_the_leaving_atom": 169}], "other_imaginary_modes_counted_as_real_per_cm": ["40i"]}, {"point": "intermediate 1", "what": "an adduct", "molecules": "Si₂H₁₀PNO₇ + 3 H₂O", "free_energy_at_25_C_kJ_per_mol": {"ωB97M-V": 1.5, "PBE0-D3(BJ)": 2.2, "r²SCAN-D4": -2.5, "LC-ωPBE-D3(BJ)": 1.9, "CCSD(T)": 6.6, "ωB97M-V in C-PCM": 1.1}, "energy_without_thermal_terms_by_ωB97M-V_kJ_per_mol": -80.9, "centre": "Si2", "centre's_charge": 1.85, "centre's_neighbours": [{"atoms": "Si2–N5", "group": "NH₂(Si), which leaves", "length_ang": 1.979, "bond_order": 0.41, "charge": -0.94, "hydrogen_bonds_accepted": 0}, {"atoms": "Si2–O1", "group": "OH", "length_ang": 1.657, "bond_order": 0.72, "charge": -0.92, "hydrogen_bonds_accepted": 0, "angle_from_the_leaving_atom": 87}, {"atoms": "Si2–O3", "group": "OH", "length_ang": 1.666, "bond_order": 0.71, "charge": -0.92, "hydrogen_bonds_accepted": 0, "angle_from_the_leaving_atom": 87}, {"atoms": "Si2–O4", "group": "OH", "length_ang": 1.655, "bond_order": 0.73, "charge": -0.93, "hydrogen_bonds_accepted": 0, "angle_from_the_leaving_atom": 87}, {"atoms": "Si2–O7", "group": "O(P)", "length_ang": 1.827, "bond_order": 0.49, "charge": -0.97, "hydrogen_bonds_accepted": 1, "angle_from_the_leaving_atom": 178}]}, {"point": "saddle 2", "what": "Between the two ends of its descents, Si2–N5 breaks.", "unstable_mode_per_cm": "125i", "that_mode_mostly_changes": ["Si2–N5"], "free_energy_at_25_C_kJ_per_mol": {"ωB97M-V": 17.4, "PBE0-D3(BJ)": 18.0, "r²SCAN-D4": 12.7, "LC-ωPBE-D3(BJ)": 21.9, "CCSD(T)": 23.9, "ωB97M-V in C-PCM": 11.5}, "energy_without_thermal_terms_by_ωB97M-V_kJ_per_mol": -54.2, "centre": "Si2", "centre's_charge": 1.91, "centre's_neighbours": [{"atoms": "Si2–N5", "group": "NH₂(Si), which leaves", "length_ang": 2.559, "bond_order": 0.16, "charge": -0.99, "hydrogen_bonds_accepted": 0}, {"atoms": "Si2–O1", "group": "OH", "length_ang": 1.649, "bond_order": 0.72, "charge": -0.87, "hydrogen_bonds_accepted": 1, "angle_from_the_leaving_atom": 82}, {"atoms": "Si2–O3", "group": "OH", "length_ang": 1.641, "bond_order": 0.74, "charge": -0.91, "hydrogen_bonds_accepted": 0, "angle_from_the_leaving_atom": 77}, {"atoms": "Si2–O4", "group": "OH", "length_ang": 1.626, "bond_order": 0.78, "charge": -0.92, "hydrogen_bonds_accepted": 0, "angle_from_the_leaving_atom": 80}, {"atoms": "Si2–O11", "group": "O(P)", "length_ang": 1.697, "bond_order": 0.6, "charge": -0.98, "hydrogen_bonds_accepted": 0, "angle_from_the_leaving_atom": 176}]}, {"point": "the products' complex", "molecules": "SiH₄PO₇⁻ + SiH₆N⁺ + 3 H₂O", "free_energy_at_25_C_kJ_per_mol": {"ωB97M-V": -33.9, "PBE0-D3(BJ)": -43.1, "r²SCAN-D4": -45.9, "LC-ωPBE-D3(BJ)": -36.2, "CCSD(T)": -29.5, "ωB97M-V in C-PCM": -36.4}, "energy_without_thermal_terms_by_ωB97M-V_kJ_per_mol": -109.3, "centre": "Si2", "centre's_charge": 1.94, "centre's_neighbours": [{"atoms": "Si2–N5", "group": "NH₃(Si), which leaves", "length_ang": 3.763, "bond_order": 0, "charge": -0.79, "hydrogen_bonds_accepted": 0}, {"atoms": "Si2–O1", "group": "OH", "length_ang": 1.633, "bond_order": 0.75, "charge": -0.92, "hydrogen_bonds_accepted": 1}, {"atoms": "Si2–O3", "group": "OH", "length_ang": 1.623, "bond_order": 0.79, "charge": -0.93, "hydrogen_bonds_accepted": 0}, {"atoms": "Si2–O4", "group": "OH", "length_ang": 1.627, "bond_order": 0.77, "charge": -0.91, "hydrogen_bonds_accepted": 0}, {"atoms": "Si2–O7", "group": "O(P)", "length_ang": 1.653, "bond_order": 0.67, "charge": -1.0, "hydrogen_bonds_accepted": 0}]}], "barrier": {"at_25_C_kJ_per_mol": {"ωB97M-V": 42.7, "PBE0-D3(BJ)": 39.0, "r²SCAN-D4": 34.1, "LC-ωPBE-D3(BJ)": 43.8, "CCSD(T)": 49.6, "ωB97M-V in C-PCM": 39.8}, "range_over_the_methods_kJ_per_mol": 15.5, "that_range_as_percent_of_ωB97M-V's_barrier": 36, "by_ωB97M-V_it_runs": "from the separate reactants to saddle 1", "its_parts_by_ωB97M-V_kJ_per_mol": {"energy_in_a_vacuum": -66.8, "the_continuum": 30.3, "zero_point_energy": 17.4, "thermal_enthalpy": -6.5, "minus_T_times_entropy": 68.2}, "the_same_rise_by_the_structures'_B3LYP-D4_kJ_per_mol": 34.0}, "rates": [{"celsius": 25, "barrier_by_ωB97M-V_kJ_per_mol": 42.7, "log10_of_the_rate_per_second_with_1_mol_per_L_of_etchant": {"ωB97M-V": 5.3, "PBE0-D3(BJ)": 6.0, "r²SCAN-D4": 6.8, "LC-ωPBE-D3(BJ)": 5.1, "CCSD(T)": 4.1, "ωB97M-V in C-PCM": 5.8}, "log10_of_the_dilute_rate_constant_from_the_separate_reactants_by_ωB97M-V_L_per_mol_s": 5.3}, {"celsius": 80, "barrier_by_ωB97M-V_kJ_per_mol": 55.2, "log10_of_the_rate_per_second_with_1_mol_per_L_of_etchant": {"ωB97M-V": 4.7, "PBE0-D3(BJ)": 5.2, "r²SCAN-D4": 6.0, "LC-ωPBE-D3(BJ)": 4.5, "CCSD(T)": 3.7, "ωB97M-V in C-PCM": 5.1}}, {"celsius": 160, "barrier_by_ωB97M-V_kJ_per_mol": 73.6, "log10_of_the_rate_per_second_with_1_mol_per_L_of_etchant": {"ωB97M-V": 4.1, "PBE0-D3(BJ)": 4.5, "r²SCAN-D4": 5.1, "LC-ωPBE-D3(BJ)": 3.9, "CCSD(T)": 3.2, "ωB97M-V in C-PCM": 4.4}}], "net_reaction": {"about": "That bond's reaction with the neutral reagent, between separate molecules in the continuum with no explicit water, each at 1 mol/L but for water, which is pure. Against eight measured equilibria, ωB97M-V's net reactions are 28 kJ/mol (109%) too favourable for the four in which HF replaces a borate's OH, and 6 (47%) off on average for the rest.", "smiles": "O=P(O)(O)O + O[Si](O)(O)N[SiH3] >> N[SiH3] + O=P(O)(O)O[Si](O)(O)O", "free_energy_at_25_C_kJ_per_mol": {"ωB97M-V": -30.0, "PBE0-D3(BJ)": -28.2, "r²SCAN-D4": -32.0, "LC-ωPBE-D3(BJ)": -28.0, "CCSD(T)": -30.6, "ωB97M-V in C-PCM": -35.9}, "energy_without_thermal_terms_by_ωB97M-V_kJ_per_mol": -33.7}, "starts_in_the_search": 10040, "series": ["Si–NHSiH₃, with NH₂ or OH on the centre, in which what changes is the number of OH groups on the centre", "Si–NHSiH₃, with OH or F on the centre, in which what changes is the number of F groups on the centre", "Si(OH)–NHSiH₃, with OH or NHSiH₃ on the centre, in which what changes is the number of NHSiH₃ groups on the centre", "Si(OH)₃ bound to N, in which what changes is the group that leaves", "Si(OH)₃ bound to SiH₃ through a bridge, in which what changes is the bridge", "Si(OH)₃–NHSiH₃ with each etchant"], "structures_ang": {"the separate cluster": ["O 0.000 -0.064 -2.437", "Si -0.489 0.270 -0.905", "O 0.130 1.678 -0.326", "O -2.114 0.338 -1.137", "N 0.019 -0.865 0.258", "Si 0.918 -0.615 1.723", "H 0.947 -0.204 -2.588", "H -0.049 2.507 -0.793", "H -2.675 0.465 -0.358", "H -0.240 -1.836 0.075", "H 2.266 -0.049 1.460", "H 1.068 -1.937 2.377", "H 0.219 0.311 2.650"], "the reactants' complex": ["O -2.786 -0.044 2.328", "Si -1.687 -0.513 1.236", "O -2.358 -0.884 -0.187", "O -0.691 -1.644 1.818", "N -0.704 1.003 0.988", "Si -1.096 2.538 1.896", "O 1.166 -2.123 0.015", "P 0.906 -2.027 -1.469", "O 2.121 -1.322 -2.207", "O 0.988 -3.525 -2.027", "O -0.397 -1.380 -1.881", "O 2.011 0.247 1.115", "O 2.336 1.191 -1.475", "O -0.415 1.351 -1.796", "H -3.437 -0.658 2.701", "H -1.705 -1.161 -0.896", "H 0.019 -1.950 1.179", "H 0.308 0.766 1.168", "H -0.953 2.239 3.331", "H -0.100 3.525 1.433", "H -2.468 2.921 1.519", "H -0.704 1.225 -0.043", "H 2.238 -0.343 -1.966", "H 0.739 -3.619 -2.962", "H 1.869 -0.680 0.803", "H 2.546 0.191 1.920", "H 2.356 1.029 -0.505", "H 1.409 1.466 -1.649", "H -1.046 1.796 -2.381", "H -0.464 0.386 -2.005"], "saddle 1": ["O 1.449 -0.128 2.018", "Si 1.753 -0.307 0.445", "O 2.063 1.055 -0.393", "O 0.942 -1.466 -0.328", "N 3.419 -1.088 0.492", "Si 3.503 -2.910 0.798", "O -0.565 1.312 0.085", "P -1.484 1.210 1.283", "O -2.494 2.436 1.344", "O -2.438 -0.060 1.079", "O -0.790 1.124 2.616", "O -3.760 2.637 -0.987", "O -1.618 -1.397 -1.099", "O -1.834 1.066 -2.236", "H 0.619 0.351 2.327", "H 1.253 1.604 -0.440", "H -0.010 -1.415 -0.615", "H 3.989 -0.601 1.202", "H 2.534 -3.184 1.872", "H 3.164 -3.548 -0.483", "H 4.895 -3.165 1.210", "H 3.904 -0.883 -0.396", "H -3.002 2.568 0.485", "H -2.187 -0.632 0.303", "H -3.782 3.538 -1.347", "H -3.143 2.138 -1.574", "H -1.760 -0.672 -1.755", "H -2.026 -2.198 -1.461", "H -1.336 1.377 -3.007", "H -1.257 1.238 -1.441"], "intermediate 1": ["O 1.563 0.250 1.904", "Si 1.333 -0.163 0.316", "O 2.072 0.716 -0.891", "O 0.597 -1.596 -0.067", "N 3.022 -1.182 0.459", "Si 3.248 -2.166 1.957", "O -0.201 0.810 0.119", "P -1.291 1.337 1.095", "O -1.821 2.705 0.535", "O -2.498 0.321 1.021", "O -0.796 1.520 2.488", "O -3.043 2.612 -1.752", "O -2.112 -1.467 -0.845", "O -1.372 0.582 -2.486", "H 0.828 0.751 2.324", "H 1.531 1.429 -1.259", "H -0.356 -1.575 -0.289", "H 3.797 -0.513 0.376", "H 3.852 -1.293 2.979", "H 1.946 -2.712 2.378", "H 4.175 -3.269 1.614", "H 3.098 -1.773 -0.377", "H -2.331 2.672 -0.347", "H -2.422 -0.398 0.317", "H -3.953 2.286 -1.674", "H -2.535 1.879 -2.177", "H -2.002 -0.921 -1.656", "H -2.746 -2.171 -1.053", "H -0.811 0.574 -3.277", "H -0.773 0.752 -1.730"], "saddle 2": ["O -0.198 1.996 0.539", "Si -0.264 0.739 -0.527", "O -0.134 1.122 -2.117", "O -1.247 -0.497 -0.142", "N -2.543 1.776 -1.054", "Si -3.595 0.631 -1.872", "O 3.087 -1.604 0.128", "P 2.337 -0.471 0.729", "O 3.299 0.676 1.166", "O 1.542 -0.848 2.041", "O 1.297 0.124 -0.273", "O 2.092 2.864 1.751", "O 1.562 -3.853 -0.297", "O -0.242 -2.615 1.258", "H -0.983 2.548 0.658", "H 0.715 0.884 -2.523", "H 0.330 -3.223 0.714", "H -2.970 2.140 -0.197", "H -2.811 -0.155 -2.850", "H -4.692 1.317 -2.609", "H -4.198 -0.250 -0.848", "H 2.198 -3.104 -0.179", "H 2.860 1.570 1.415", "H 0.848 -1.562 1.895", "H 1.225 2.668 1.320", "H 2.454 3.625 1.271", "H -0.884 -1.286 0.331", "H 2.007 -4.627 0.080", "H -0.804 -3.170 1.820", "H -2.287 2.585 -1.625"], "the products' complex": ["O 1.068 -0.879 -1.514", "Si 1.734 0.329 -0.640", "O 2.721 -0.180 0.544", "O 2.551 1.208 -1.739", "N -1.431 0.043 -2.655", "Si -2.660 -1.259 -3.011", "O 0.534 1.258 0.015", "P -0.885 1.061 0.747", "O -0.941 2.283 1.750", "O -0.844 -0.253 1.494", "O -1.978 1.236 -0.266", "O 1.435 -0.457 2.896", "O -0.309 -2.506 0.066", "O 0.913 2.148 3.615", "H 0.606 -1.596 -0.988", "H 2.339 -0.333 1.449", "H 3.049 1.987 -1.449", "H -1.320 0.721 -3.421", "H -3.917 -0.552 -3.315", "H -2.738 -2.065 -1.781", "H -2.142 -2.021 -4.162", "H -0.485 -0.347 -2.454", "H -1.691 0.586 -1.778", "H 0.529 -0.518 2.490", "H 1.541 -1.232 3.467", "H -0.237 2.262 2.475", "H 0.233 -3.093 0.614", "H -0.581 -1.764 0.664", "H 1.674 2.711 3.403", "H 1.230 1.222 3.488"]}, "run_times": ["search by a learned potential (OrbMol-v2) plus a model of solvation (30 atoms): 898 s on 32 vCPUs (AMD EPYC).", "convergence of saddles, with the descents to their ends, by B3LYP-D4 in C-PCM water, in PySCF, 2 runs (30 atoms): 1,055 to 1,094 s each on 16 vCPUs (Intel Xeon).", "relaxation of the lowest candidates by B3LYP-D4 in C-PCM water, in PySCF, 3 runs (30 atoms): 552 to 569 s each on 16 vCPUs (AMD EPYC).", "vibrations by B3LYP-D4 in C-PCM water, in PySCF, 5 runs (30 atoms): 797 to 1,204 s each on 32 vCPUs (AMD EPYC).", "search by a learned potential (OrbMol-v2) plus a model of solvation, 3 runs (13 to 17 atoms): 157 to 428 s each on 16 vCPUs (AMD EPYC, Intel Xeon).", "relaxation of the lowest candidates by B3LYP-D4 in C-PCM water, in PySCF, 4 runs (7 to 17 atoms): 19 to 276 s each on 4 vCPUs (AMD EPYC).", "vibrations by B3LYP-D4 in C-PCM water, in PySCF, 3 runs (7 to 13 atoms): 32 to 272 s each on 4 vCPUs (AMD EPYC).", "vibrations by B3LYP-D4 in C-PCM water, in PySCF, 2 runs (14 to 17 atoms): 196 to 212 s each on 16 vCPUs (AMD EPYC).", "search by a learned potential (OrbMol-v2) plus a model of solvation, 2 runs (7 to 8 atoms): 22 to 161 s each on 4 vCPUs (AMD EPYC).", "relaxation of the lowest candidates by B3LYP-D4 in C-PCM water, in PySCF (14 atoms): 173 s on 8 vCPUs (Intel Xeon).", "def2-TZVPD single points in PySCF, in four functionals in SMD water, and in ωB97M-V also in C-PCM and a vacuum, 5 runs (30 atoms): 715 to 892 s each on 8 vCPUs (AMD EPYC, Intel Xeon).", "def2-TZVPD single points in PySCF, in four functionals in SMD water, and in ωB97M-V also in C-PCM and a vacuum, 5 runs (7 to 17 atoms): 45 to 249 s each on 4 vCPUs (AMD EPYC)."]}